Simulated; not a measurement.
{"formula": "ZrRu6P4", "space_group": "P-6m2", "property": "Bader charges", "method": {"name": "r²SCAN, with Bader's analysis of the density", "program": "our DFT code", "known_error": "In our tests on over 100 crystals, our DFT code's and VASP's mean charges of an element differed by 0.01 e in the median, and by about 0.3 e at most, in perchlorates, where our DFT code's match a calculation with all the electrons."}, "notes": ["Sites are numbered by element in the order of the structure's list, and are given only where an element's atoms differ by 0.05 e or more.", "A Bader charge is not an oxidation state: in a salt it's usually smaller, and in an alloy it also counts how the atoms share the space.", "Our own script averages the atoms' charges, and gives any maximum of the density on a bond between two like atoms of a non-metal or metalloid to those atoms.", "Electrons between the atoms, as in an electride, count as an atom's unless the density has a maximum there."], "values": {"mean_charges_e": {"Zr": 1.82, "Ru": -0.06, "P": -0.36}, "charges_of_unlike_sites_e": {"Ru1": 0.09, "Ru2": -0.21, "P1": -0.26, "P2": -0.39}, "mean_basin_volumes_Å3": {"Zr": 13.2, "Ru": 14.2, "P": 12.9}}, "structure": {"cell": {"a": 6.841, "c": 3.707}, "sites": [["Zr", "1a", 0, 0, 0], ["Ru", "3j", 0.5336, 0.4664, 0], ["Ru", "3k", 0.1957, 0.8043, 0.5], ["P", "1c", "1/3", "2/3", 0], ["P", "3k", 0.8109, 0.1891, 0.5]], "relaxed_in": "r²SCAN", "starting_structure": "a calculated one, made by putting other elements into a structure from the Materials Project or the Crystallography Open Database and relaxing it with the learned potential PET-OMat"}, "ground_state": {"method": "r²SCAN", "program": "our DFT code", "energy_above_hull_meV_per_atom": 12, "magnetic_order": "none"}, "run_times": {"this_property": ["Our DFT code, r²SCAN single point with Bader charges (11 atoms, 832 k-points): 41 s on 4 vCPUs (AMD EPYC)."]}}